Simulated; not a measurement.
{"formula": "LiNO3", "space_group": "R-3c", "property": "relaxed structure and ground state", "method": {"name": "MS2", "program": "VASP 6.6.1", "in_general": "The crystal is relaxed with density functional theory in VASP, a plane-wave PAW code, using MS2, a meta-GGA functional, with spin. DFT starts from a learned potential's guess (PET-MAD or PET-OMat) where that lies near the starting structure, and from the starting structure too where the guess goes far. A few collinear magnetic orders are tried wherever a moment survives, and the relaxation keeps the starting symmetry unless such an order lowers it. All this is at 0 K, for perfectly ordered crystals, without zero-point energy, spin–orbit coupling, a Hubbard U or long-range dispersion forces. VASP gives the energies, forces and stresses, and our own optimiser moves the atoms and the cell, with the stress corrected for the finite cutoff. In our tests, runs on one structure settled in states up to 0.17 eV per atom apart, and volumes were up to 8% too small."}, "structure": {"cell": {"a": 4.679, "c": 15.034}, "sites": [["Li", "6b", 0, 0, 0], ["N", "6a", 0, 0, 0.25], ["O", "18e", 0.2683, 0, 0.25]], "relaxed_in": "MS2", "starting_structure": "a calculated one from the Materials Project", "before_relaxation": {"space_group": "R-3c", "cell": {"a": 4.655, "c": 14.836}, "sites": [["Li", "6b", 0, 0, 0], ["N", "6a", 0, 0, 0.25], ["O", "18e", 0.2702, 0, 0.25]]}}, "values": {"volume_Å3_per_atom": 9.5, "density_g_per_cm3": 2.41, "formation_energy_eV_per_atom": -0.953, "band_gap_eV": 3.58, "least_direct_gap_eV": 3.94, "magnetic_order": "none"}, "notes_on_the_results": {"notes": ["Relaxed LiNO₃: space group R-3c, 10 atoms in the primitive cell, 9.50 Å³ per atom, 2.41 g/cm³", "Neighbours: Li has 6 O at 2.14 Å [LiO₆ octahedron]. N has 3 O at 1.26 Å. O has 1 N at 1.26 Å and 2 Li at 2.14 Å. The shortest Li–Li distance is 3.68 Å.", "Formation energy: −0.953 eV per atom, from bcc Li (space group Im-3m), N₂ molecules and O₂ molecules.", "Magnetism: no moments survive from a start with parallel spins.", "Band gap (MS2): 3.58 eV, indirect, from a point near k = (0.24, 0.38, 1) to a point near k = (0, 0, 0.72). The least direct gap is 3.94 eV, at the zone-boundary point k = (0, 0.5, 1). Here k is in the reciprocal axes of the conventional cell."]}, "run_times": {"this_calculation": ["VASP, MS2 single point, 2 runs (10 atoms): 78 s (4×4×4 k-mesh, spin-polarised, light settings) and 2.0 min (200 k-points) on 4 vCPUs.", "The learned potential PET-OMat, finite-difference Hessian to precondition DFT's relaxation (10 atoms): 9 s on 4 vCPUs (AMD EPYC).", "VASP, MS2 relaxation (10 atoms, 4×4×4 k-mesh, 4 steps): 2.7 min on 4 vCPUs (Intel Xeon).", "VASP, MS2 single point with band energies (10 atoms, 108 k-points, bands at 172 k-points): 9.4 min on 4 vCPUs (AMD EPYC).", "Together these used 62 vCPU-minutes."]}}